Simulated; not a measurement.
{"formula": "EuPO4", "space_group": "P2_1/c", "property": "relaxed structure and ground state", "method": {"name": "r²SCAN", "program": "dft", "in_general": "The crystal is relaxed with density functional theory in a plane-wave PAW code, using r²SCAN, a meta-GGA functional, with spin. DFT starts from a learned potential's guess (PET-MAD or PET-OMat) where that lies near the starting structure, and from the starting structure too where the guess goes far. A few collinear magnetic orders are tried wherever a moment survives, and the relaxation keeps the starting symmetry unless such an order lowers it. All this is at 0 K, for perfectly ordered crystals, without zero-point energy, spin–orbit coupling, a Hubbard U or long-range dispersion forces.", "caveats": ["r²SCAN puts Eu's filled 4f levels too high, which narrows the gap of a compound of divalent Eu or closes it, and its volume can be 5% too small. It also binds trivalent Eu too weakly, by about 0.6 eV for each Eu atom beyond its usual error, in our test against measurement."]}, "notes": ["r²SCAN puts Eu's filled 4f levels too high, which narrows the gap of a compound of divalent Eu or closes it, and its volume can be 5% too small. It also binds trivalent Eu too weakly, by about 0.6 eV for each Eu atom beyond its usual error, in our test against measurement."], "caution": "Some of these results are doubtful; see the notes after them.", "structure": {"cell": {"a": 6.365, "b": 6.909, "c": 8.056, "beta": 126.37}, "sites": [["Eu", "4e", 0.1841, 0.1581, 0.2788], ["P", "4e", 0.3099, 0.6626, 0.1969], ["O", "4e", 0.1196, 0.6641, 0.6168], ["O", "4e", 0.1882, 0.5052, 0.2502], ["O", "4e", 0.3395, 0.6031, 0.0278], ["O", "4e", 0.409, 0.2122, 0.1217]], "relaxed_in": "r²SCAN", "starting_structure": "a measured one from the Crystallography Open Database", "before_relaxation": {"space_group": "P2_1/c", "cell": {"a": 6.349, "b": 6.862, "c": 8.017, "beta": 126.26}, "sites": [["Eu", "4e", 0.1839, 0.156, 0.2815], ["P", "4e", 0.3101, 0.6615, 0.1971], ["O", "4e", 0.1184, 0.665, 0.6167], ["O", "4e", 0.1896, 0.5012, 0.2487], ["O", "4e", 0.3373, 0.6022, 0.0257], ["O", "4e", 0.4085, 0.2135, 0.1204]]}}, "values": {"volume_Å3_per_atom": 11.89, "density_g_per_cm3": 5.75, "formation_energy_eV_per_atom": -2.972, "cohesive_energy_eV_per_atom": 5.79, "band_gap_eV": 0.36, "least_direct_gap_eV": 0.37, "magnetic_order": "ferromagnetic", "net_spin_moment_μB_per_formula_unit": 6.0, "largest_atomic_spin_moment_μB": 6.01}, "measured": ["Measured at an unlisted temperature: a = 6.349 Å, b = 6.862 Å, c = 8.017 Å and β = 126.26° (Ni et al., American Mineralogist 80, 21, 1995; COD 9001652). The relaxed volume is 1.3% larger. In the measured cell, the relaxed fractional coordinates put every atom within 0.04 Å of its measured place."], "notes_on_the_results": {"notes": ["Relaxed EuPO₄: space group P2_1/c, 24 atoms in the primitive cell, 11.89 Å³ per atom, 5.75 g/cm³", "Neighbours: Eu has 9 O at 2.41 to 2.81 Å [1 more O at 3.19 Å]. P has 4 O (1 at 1.53, 2 at 1.54 and 1 at 1.55 Å). O1 has 1 P at 1.55 Å and 3 Eu (1 at 2.49, 1 at 2.57 and 1 at 2.81 Å). O2 has 1 P at 1.54 Å and 2 Eu at 2.41 and 2.48 Å. O3 has 1 P at 1.54 Å and 2 Eu at 2.43 and 2.48 Å. O4 has 1 P at 1.53 Å and 2 Eu at 2.41 and 2.44 Å. The shortest Eu–P distance is 3.11 Å.", "Formation energy: −2.972 eV per atom, from distorted bcc Eu (space group Cmme, antiferromagnetic in r²SCAN), black P (space group Cmce; measured enthalpies start from red P or else from white P, which lies higher) and O₂ molecules.", "A moment of about 6 μB marks Eu as trivalent, or nearly so. The real trivalent ion has no moment in its ground state, since its orbital moment, which is left out here, cancels its spin. r²SCAN also puts its one empty majority-spin 4f level at or just above the Fermi level, which closes any real gap or makes it far too narrow.", "Magnetism: ferromagnetic, with a net moment of 6.00 μB per formula unit (μ₀M = 0.980 T). The moments within atomic spheres, whose radii are about 0.4 of each atom's shortest bond and so grow with it, are Eu 6.01, O3 −0.03, O4 −0.04 μB.", "This is the lowest state found from 14 collinear starts. On the structure relaxed from parallel spins, rougher runs with fewer k-points give the states these energies in meV per Eu, by the share of Eu–Eu pairs that are opposed: parallel, 0; all at 4.04 Å, 1/3 at 4.23 Å and all at 5.29 Å, +2.2; half at 4.04 Å, 2/3 at 4.23 Å and half at 5.29 Å, +2.8; half at 4.04 Å, half at 4.23 Å and half at 5.29 Å, +3.1. With the full k-points, and relaxed only where that promised a gain, the best other state lies 2.2 meV per Eu higher. The list leaves out further states, from +3.2 up.", "Band gap (r²SCAN): 0.36 eV, indirect, from a point near k = (0.33, 0, 0.24) to the zone-boundary point k = (0.5, 0.5, 0). Both edges belong to the majority spin. The least direct gap within one spin is 0.37 eV, at the zone-boundary point k = (0.5, 0, 0). Here k is in the reciprocal axes of the conventional cell."], "on_the_method": {"caveats": ["A moment of about 6 μB marks Eu as trivalent, or nearly so. The real trivalent ion has no moment in its ground state, since its orbital moment, which is left out here, cancels its spin. r²SCAN also puts its one empty majority-spin 4f level at or just above the Fermi level, which closes any real gap or makes it far too narrow."]}}, "run_times": {"this_calculation": ["The learned potential PET-OMat, first guess at the structure, which DFT may not use (24 atoms): 8 s on 4 vCPUs (AMD EPYC).", "r²SCAN single point (24 atoms, 36 k-points, spin-polarised): 23 s on 4 vCPUs (AMD EPYC).", "r²SCAN single point, 19 runs (spin-polarised): from 8 s (24 atoms, 40 k-points, light settings) to 49 s (48 atoms, 72 k-points) on 16 vCPUs, summing to 5.5 min.", "r²SCAN relaxation (24 atoms, 72 k-points, spin-polarised, 6 steps): 55 s on 16 vCPUs (Intel Xeon).", "r²SCAN single point with band energies, 2 runs (24 atoms, 144 k-points, spin-polarised): 28 s (bands at 41 k-points) and 34 s (bands at 163 k-points) on 16 vCPUs (AMD EPYC).", "Together these used 2.0 vCPU-hours."]}}